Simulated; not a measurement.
{"formula": "AgSeF5", "space_group": "Pnma", "property": "refractive index and optical absorption", "method": {"name": "r²SCAN+rVV10 by independent particles, moved to HSE06's gap, without excitons, local fields, phonons or spin–orbit coupling", "program": "dft", "known_error": "In our tests on 54 crystals with direct gaps over 1.2 eV, it missed the refractive index measured below the gap by 3% on average, while Abbe numbers were about a quarter too high, and absorption near the edge was often only half the measured."}, "notes": ["Local fields would lower the index and the absorption most for light polarised perpendicular to its layers. In our tests on four layered semiconductors, that index less the one within the layers was 0.2 to 0.6 too high, so a large birefringence may be half the real one, and a small one many times too small or of the wrong sign.", "The onsets rest on HSE06's gap, which is too narrow in such halides, and leave out excitons, which lower a real edge and so take back part of that error. In our tests on five, that gap lay from 1.5 eV under the measured edge of absorption to 0.3 above it.", "The remaining notes are on the crystal's structure and ground state.", "r²SCAN+rVV10 puts Cu's and Ag's filled d levels too high, so such a compound's gap is typically 1 to 2 eV too narrow, and can close."], "caution": "Some of these results are doubtful; see the notes after them.", "structure": {"cell": {"a": 15.586, "b": 5.551, "c": 4.358}, "sites": [["Ag", "4c", 0.0617, 0.25, 0.2156], ["Se", "4c", 0.3469, 0.25, 0.0699], ["F", "4c", 0.4324, 0.25, 0.8093], ["F", "8d", 0.082, 0.5083, 0.7524], ["F", "8d", 0.195, 0.5174, 0.3152]], "relaxed_in": "r²SCAN+rVV10", "starting_structure": "a guess, made by putting other elements into another crystal's structure, and relaxing or resizing it with learned potentials"}, "values": {"refractive_index_at_long_wavelengths": 1.67, "electronic_permittivity": 2.79, "refractive_index_at_589_nm": 1.69, "refractive_index_at_589_nm_by_polarisation": {"along a": 1.67, "along b": 1.74, "along c": 1.67}, "birefringence_at_long_wavelengths": 0.07, "birefringence_at_589_nm": 0.075, "abbe_number": 48, "onset_of_direct_absorption_at_1_per_μm_eV": 5.48, "onset_above_band_gap_eV": 0.23, "onset_of_direct_absorption_at_10_per_μm_eV": 6.39, "direct_absorption_at_589_nm_per_μm": 0, "efficiency_of_an_ideal_solar_cell_0.5_μm_thick_by_direct_absorption_percent": 0.0}, "ground_state": {"method": "r²SCAN+rVV10", "program": "dft", "energy_above_hull_meV_per_atom": 0, "magnetic_order": "none"}, "notes_on_the_results": {"notes": ["Every transition is moved up by 1.56 eV, which makes the least direct gap 5.25 eV, as in HSE06. That is also its band gap.", "The transition across r²SCAN+rVV10's least direct gap, at Γ, is forbidden or nearly so: its Kane energy 2|p|²/m is under 0.01 eV. The first transition at that point whose mean Kane energy is 1 eV or more lies 1.69 eV higher.", "Some polarisation reaches 1 per μm at 5.40 eV, and at 5.64 eV all of them do, a spread of 0.24 eV. By axis, it is first reached at 5.64 eV along a, 5.40 eV along b and 5.52 eV along c.", "Up to 12 eV, the mean ε₂, smoothed by 0.1 eV, has peaks of 2.8 at 7.9 eV and 3.4 at 9.1 eV.", "Spin–orbit coupling, which is left out, narrows the least direct gap by 0.14 eV, and may move the onsets by as much.", "The remaining notes are on the crystal's structure and ground state.", "An estimate puts this formula's other structure higher. It rests on a stored DFT result in the DFT code's r²SCAN, shifted by a fit to the scale of the DFT code's r²SCAN+rVV10. Only the shift depends on a structure that a learned potential relaxed."]}, "run_times": {"this_property": ["HSE06 single point with band energies (28 atoms, 18 k-points, bands at 7 k-points): 68 s on 16 vCPUs (Intel Xeon).", "r²SCAN+rVV10 single point with independent-particle optics (28 atoms, 48 k-points, 24-point k-mesh for the optics, 222 bands, k·p interpolation between the k-points): 2.7 min on 4 vCPUs (Intel Xeon).", "r²SCAN+rVV10 single point with independent-particle optics (28 atoms, 48 k-points, 1 k-point for the optics, 48 empty bands): 85 s on 4 vCPUs (Intel Xeon).", "Together these used 35 vCPU-minutes."]}}